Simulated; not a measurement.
{"formula": "Ca6PdAg2", "space_group": "Immm", "property": "relaxed structure and formation energy", "method": {"name": "r²SCAN", "program": "dft", "known_error": "On alloys and other crystals with few anions or none in our tests, it missed measured formation enthalpies by 0.05 eV per atom and volumes by 1.5% on average. Its competing phases and elements may have used any of our builds. Put on one zero, their energies agreed within 0.13 meV per atom in nine of ten, but about one magnetic run in fifty ended in another state."}, "notes": ["A learned potential took the relaxation's first steps, and DFT finished it. No distortion of lower symmetry was looked for, except any that an order of spins or orbitals brings, so the crystal may be unstable against one.", "The hull is built from a list of measured and predicted phases of these elements, in the same method. Most of those were relaxed by a learned potential and then loosely by DFT, which in a few left the potential's cell as it was.", "In our tests the cohesive energies of 22 transition metals missed by 0.4 eV per atom on average, and a compound carries its elements' errors in proportion.", "The states at the Fermi level are averaged over about 0.1 eV.", "A label such as Ca1 counts that element's sites, in the structure's order.", "The formation energy is relative to fcc Ca, fcc Pd (ferromagnetic in r²SCAN, unlike the real metal; the moments lower that metal by about 10 meV per Pd atom) and fcc Ag.", "Our list of phases has no other structure of this formula, so none was compared."], "values": {"formation_energy_eV_per_atom": -0.254, "energy_above_hull_meV_per_atom": 87, "cohesive_energy_eV_per_atom": 2.74, "band_gap_eV": 0.0, "states_at_fermi_level_per_eV_per_atom": 0.62, "unenhanced_sommerfeld_coefficient_mJ_per_K2_per_mol_of_atoms": 1.47, "density_g_per_cm3": 3.46, "volume_Å3_per_atom": 29.98, "magnetic_order": "none", "dimensions_of_bonding": 3, "is_polar": false, "nearest_neighbours_Å": {"Ag–Ag": 2.7, "Ca–Ag": 2.96, "Ca–Pd": 3.14}, "neighbours": {"Ca1": "2 Ag at 3.10 and 3.44 Å, 2 Pd at 3.14 and 3.33 Å and 9 Ca at 3.67 to 3.92 Å", "Ca2": "3 Ag (1 at 2.96 and 2 at 3.18 Å), 10 Ca at 3.43 to 4.00 Å and 1 Pd at 3.50 Å", "Ca3": "3 Ag (1 at 3.05 and 2 at 3.22 Å), 1 Pd at 3.15 Å and 7 Ca at 3.45 to 3.84 Å", "Pd1": "8 Ca (4 at 3.15 and 4 at 3.33 Å) and 2 Ag at 3.25 Å", "Pd2": "8 Ca (4 at 3.14 and 4 at 3.50 Å)", "Ag1": "8 Ca (2 at 3.05, 2 at 3.10 and 4 at 3.18 Å) and 1 Pd at 3.25 Å", "Ag2": "1 Ag at 2.70 Å and 8 Ca (2 at 2.96, 4 at 3.22 and 2 at 3.44 Å)"}, "lowest_mixture_of_other_formulas": [{"formula": "Ca5Ag3", "space_group": "I4/mcm", "share_of_atoms": 0.556, "formation_energy_eV_per_atom": -0.257, "structure_is_from": "the Materials Project"}, {"formula": "Ca5Pd2", "space_group": "C2/c", "share_of_atoms": 0.389, "formation_energy_eV_per_atom": -0.484, "structure_is_from": "the Materials Project"}, {"formula": "Ca3Ag", "space_group": "Pnma", "share_of_atoms": 0.056, "formation_energy_eV_per_atom": -0.178, "structure_is_by_analogy": true}], "energy_above_that_mixture_meV_per_atom": 87}, "structure": {"cell": {"a": 9.993, "b": 10.186, "c": 10.604}, "sites": [["Ca", "8l", 0, 0.1825, 0.2611], ["Ca", "8m", 0.3059, 0, 0.3384], ["Ca", "8n", 0.2637, 0.1692, 0], ["Pd", "2a", 0, 0, 0], ["Pd", "2c", 0.5, 0.5, 0], ["Ag", "4g", 0, 0.3191, 0], ["Ag", "4j", 0.5, 0, 0.1274]], "relaxed_in": "r²SCAN", "before_relaxation": {"source": "a calculated one from the Alexandria database", "space_group": "Immm", "cell": {"a": 9.978, "b": 10.171, "c": 10.645}, "sites": [["Ca", "8l", 0, 0.1874, 0.254], ["Ca", "8m", 0.2945, 0, 0.3351], ["Ca", "8n", 0.2638, 0.172, 0], ["Pd", "2a", 0, 0, 0], ["Pd", "2c", 0.5, 0.5, 0], ["Ag", "4g", 0, 0.3398, 0], ["Ag", "4j", 0.5, 0, 0.1299]]}}, "notes_on_the_results": {"notes": ["No lower state came from starting with parallel or opposed spins."]}, "run_times": {"relaxation_and_ground_state": ["The learned potential PET-MAD, first guess at the structure, which DFT may not use (18 atoms): 12 s on 4 vCPUs (AMD EPYC).", "r²SCAN single point, 2 runs (18 atoms): 31 s (72 k-points, light settings) and 68 s (3×3×3 k-mesh, spin-polarised) on 4 vCPUs (Intel Xeon).", "r²SCAN single point, 10 runs (18 atoms): from 11 s to 44 s (both of those: 72 k-points, spin-polarised, light settings) on 16 vCPUs, summing to 4.5 min.", "r²SCAN relaxation (18 atoms, 72 k-points, 6 steps): 24 s on 16 vCPUs (Intel Xeon).", "r²SCAN single point with band energies (18 atoms, 96 k-points, bands at 107 k-points): 42 s on 16 vCPUs (Intel Xeon).", "Together these used 96 vCPU-minutes."]}}